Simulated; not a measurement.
{"formula": "InI", "space_group": "Cmcm", "property": "the electronic permittivity and Born charges in a chosen functional, on the same structure", "method": {"name": "the electrons' response, starting from the crystal as relaxed in r²SCAN+rVV10", "program": "our DFT code", "settings": {"functional": "r2scan"}, "run_in": "r²SCAN", "as_run": ["Our DFT code calculated the response to a field by perturbation theory in r²SCAN, on the structure from r²SCAN+rVV10."], "by_quantity": ["birefringence: r²SCAN, on the structure from r²SCAN+rVV10, of the electrons alone, at long wavelengths; in size", "electronic permittivity: r²SCAN, on the structure from r²SCAN+rVV10", "refractive index: r²SCAN, on the structure from r²SCAN+rVV10, of the electrons alone, at long wavelengths"], "in_general": "Perturbation theory in the chosen functional, with no U, gives the electrons' response to a uniform field, with local fields and exchange and correlation. The structure and magnetic order stay the ground state's, so a difference between functionals is the electrons' alone. Against about 20 crystals' measurements, the mean permittivity in PBEsol was typically 10% high, in r²SCAN 4% high and in HSE06 2% off, more at narrow gaps. Our DFT code, or in a repeat VASP, gives the permittivity and the Born charges, and our own scripts impose the crystal's symmetry and the charges' sum rule, and take square roots for the indices."}, "notes": ["Our DFT code calculated the response to a field by perturbation theory in r²SCAN, on the structure from r²SCAN+rVV10."], "values": {"electronic_permittivity_in_r²SCAN": 9.1, "refractive_index_in_r²SCAN": 3.017, "birefringence_in_r²SCAN": 0.269}, "structure": {"cell": {"a": 4.831, "b": 12.653, "c": 4.711}, "sites": [["In", "4c", 0, 0.0995, 0.25], ["I", "4c", 0, 0.353, 0.25]], "relaxed_in": "r²SCAN+rVV10", "starting_structure": "a measured one from the Crystallography Open Database"}, "notes_on_the_results": {"notes": ["Electronic permittivity ε∞, with the ions held: 8.34 along a, 9.00 along b and 9.97 along c, with a mean of 9.10. Well below the gap and above the vibrations, the mean gives a refractive index of 3.017, and the birefringence is 0.269.", "Born charges in e, as means over directions: In +2.61, I −2.61."]}, "run_times": {"this_calculation": ["Our DFT code, r²SCAN single point (4 atoms, 160 k-points): 5 s on 4 vCPUs (Intel Xeon).", "Our DFT code, r²SCAN DFPT permittivity and Born charges with their ground state (4 atoms, 160 k-points, 1,008-point non-uniform k-mesh for the field's response in a reduced basis): 8.4 min on 4 vCPUs (Intel Xeon).", "Together these used 34 vCPU-minutes."]}}